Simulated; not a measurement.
{"what": "Modifying a surface, as before an etch: added H, on bare Mo(100)", "coverage": "16 H atoms in the cell, which is 20.2 per nm², or 2 for each (1×1) cell of the unreconstructed face", "series": "The coverage changes, through 1, 2, 4, 6, 8, 12 and 16 in the cell.", "method": "Plane-wave PAW DFT in our DFT code, with a smooth cutoff centred on 570 eV, a shifted 4×4 mesh, a dipole correction, and Gaussian smearing of 0.2 eV, extrapolated to zero. Slabs and gases were relaxed in r²SCAN+rVV10. RPBE and rev-vdW-DF2 are single points on the r²SCAN+rVV10 structures and lattice, and of those only rev-vdW-DF2 has dispersion. The cell keeps the untreated lattice, so a modified layer can be strained. Energies have no zero-point, thermal or spin–orbit terms, and none is a barrier. Each slab's energy had a search for lower electronic states, spin-polarised ones included. Each gas is the lowest of a few shapes, in each functional's own lowest spin, which needn't be the measured ground state.", "starting_surface": "Mo₅₆, over 79.1 Å². The slab was cut from the bulk crystal, with 7 atomic layers. The lowest 2 are held at the bulk's places. It lacks any reconstruction that needs a larger cell or another number of atoms, which the real clean face can have.", "search": "Basin hopping with short anneals, on the learned potentials PET-MAD-XS and PET-MAD-S (1.6), which have no spin, tried 30,718 structures, with the added atoms on the surface, in its bonds and beneath it. The lowest structures with other added elements were also tried here, first on a learned potential. The surface's own atoms could move, but none was added or lost. A structure didn't count if a molecule had come off (but for a hydride that hydrogen bonds hold), if two like added atoms had bonded, if one lay among the held atoms, or if it stood over 6 Å above the starting top. DFT calculated 12 of them and relaxed 9, with PET-MAD-S choosing the optimiser's steps. 4 others went uncalculated, for want of time. The lowest in this cell needn't be the real surface's form, nor one that it can reach.", "known_errors": "This kind's check against measurements passed for structures, and missed for energies and levels. In r²SCAN+rVV10, 25 bond lengths of adatoms on metals, Si and Ge were off by a mean 1.3% (0.03 Å), and the commonest site was right in all 30 layers, though for I on Ni(100) the lowest structure was a rebuilt one, and not the measured overlayer. It overbound H, O, Cl and I on metals by a mean 12% of the bond to the free atom (0.41 eV in 14 cases, against a mark of 8%), and by 28% in the four with a halogen. On those 14, rev-vdW-DF2 erred by 12% and RPBE by 5%. They take the lowest calculated coverage, which can be below the measured one. In r²SCAN+rVV10, eight changes of a work function, ionisation energy or electron affinity were off by a mean 38% (0.51 eV, against a mark of 25%), and 11 of 12 measured signs were right. The largest error was 87% (2.6 eV), for O on diamond, where the search found a rebuilt layer that the real surface needn't have. Against nine measured enthalpies of reactions among main-group gases, the bare electronic energies were off by a mean 2% (0.16 eV) in r²SCAN+rVV10, 8% in RPBE, 5% in rev-vdW-DF2 and 2% in HSE06. Against four of tungsten's fluorides, which also lack spin–orbit coupling, r²SCAN+rVV10 overbound by a mean 7% (0.9 eV). Removal energies haven't been checked against measurements, and aren't etch rates. They can jump by several eV between coverages, with how well the hole heals. Of about 1,600 whose remaining atoms another calculation also reached, a fifth were over 10% lower with the rest in its lowest known form. RPBE's removal energies can be far below the others'. In one test each on Si, TiN and HfO₂, relaxing the slabs in RPBE at its own volume raised them by 1, 5 and 19% (up to 0.65 eV), which closed under a fifth of that difference. A second search, twice as hard and from another seed, ended over 0.05 eV a cell above or below the first in 3 of 78 plain overlayers, and in 33 of 76 rebuilt layers. Those 33 differed by a median 3% of the mean reaction energy (0.04 eV), and four by over 10%. On the same structures and one k-point, VASP differed from our DFT code by a mean 0.7% in both 173 reaction energies (0.01 eV) and 100 removal energies (0.03 eV). ", "doubts": ["Some of these results are doubtful; see the notes after them."], "lowest_structure_in_r²SCAN+rVV10": "The added atoms lie on the surface, and break none of its back bonds.", "reaction_energies_eV (negative is downhill)": [{"reaction": "1/2 H₂(g) → H(surface)", "mean_from_the_starting_surface": {"r²SCAN+rVV10": -0.69, "RPBE": -0.47, "rev-vdW-DF2": -0.62}, "methods_on_its_sign": "they agree", "mean_from_12_to_16_in_the_cell": {"r²SCAN+rVV10": -0.68, "RPBE": -0.45, "rev-vdW-DF2": -0.62}}, {"reaction": "H(g) → H(surface)", "mean_from_the_starting_surface": {"r²SCAN+rVV10": -3.03, "RPBE": -2.76, "rev-vdW-DF2": -3.05}, "methods_on_its_sign": "they agree"}], "taking_off_an_atom": {"about": "The energy to take one atom of the surface into the gas, alone or with ligands from within 5 Å. PET-MAD-S ranked up to 12 unlike atoms that have enough within that reach, mostly with only their own and the nearest others, and DFT relaxed what the easiest of those left behind. That had no further search, so each value is an upper bound on its reaction's energy in this cell. A lone atom was taken from a modified site. Bonds and moves are net changes, since a like atom can drop into the hole. Only these products were tried.", "from_this_surface": [{"leaves_as": "Mo(g)", "its_unpaired_electrons_in_r²SCAN+rVV10": 6, "energy_eV": {"r²SCAN+rVV10": 6.85, "RPBE": 6.43, "rev-vdW-DF2": 7.68}, "methods_on_the_sign": "they agree", "bonds_cut": {"Mo–Mo": 4, "Mo–H": 4}, "net_bonds_gained_by_the_rest": {"Mo–H": 8}, "atoms_tried": 1, "largest_move_of_the_rest_Å": 1.43, "doubts": ["Some of these results are doubtful; see the notes after them."], "notes_on_the_results": {"doubts": ["It's magnetic in r²SCAN+rVV10 (10.6 μB over all atoms) but hardly or not at all in RPBE, so that may be r²SCAN's known excess of magnetism."]}}], "from_the_starting_surface": [{"leaves_as": "Mo(g)", "its_unpaired_electrons_in_r²SCAN+rVV10": 6, "energy_eV": {"r²SCAN+rVV10": 6.42, "RPBE": 5.95, "rev-vdW-DF2": 7.12}, "methods_on_the_sign": "they agree", "bonds_cut": {"Mo–Mo": 6}, "atoms_tried": 3, "largest_move_of_the_rest_Å": 0.22, "doubts": ["Some of these results are doubtful; see the notes after them."], "notes_on_the_results": {"doubts": ["It's magnetic in r²SCAN+rVV10 (11.4 μB over all atoms) but hardly or not at all in RPBE, so that may be r²SCAN's known excess of magnetism."]}}]}, "the_modified_layer": {"about": "All in r²SCAN+rVV10, as means over each group. For the surface's own atoms, two numbers are the values before and after the modification. Bonds are judged by distance. A back bond joins two of the starting surface's atoms, other than H and terminal groups, and counts as broken once it's 25% longer or another atom has gone into it. ICOHP (more negative for a stronger covalent bond, and not a bond energy) and the bond order ICOBI come from our DFT code's own, still provisional projection, and compare only between bonds of the same elements. Bader's charges are left out where their basins are in doubt. Löwdin's depend on the projection, and show only trends.", "added_atoms": [{"atoms": "16 H, bonded to 2 Mo", "height_over_those_Å": 0.98, "Bader_charge_e": -0.38, "Löwdin_charge_e": -0.18, "H–Mo": {"length_Å": 1.852, "ICOHP_eV": -2.25, "ICOBI": 0.36}}], "lowest_and_highest_added_atom_over_the_starting_top_Å": [1.07, 1.07], "mean_distance_to_the_nearest_like_added_atom_Å": {"H": 2.22}, "the_surface's_atoms": [{"atoms": "8 Mo, bonded to 4 H of the added atoms", "rise_Å": 0.1, "Bader_charge_e": [-0.1, 0.73], "change_of_Löwdin_charge_e": 0.35, "back_bonds_an_atom": {"before": 6.0, "kept": 6.0}, "kept_back_bonds": {"to": "Mo", "length_Å": [2.713, 2.867], "ICOHP_eV": [-2.18, -1.63], "ICOBI": [0.605, 0.427]}}], "broken_back_bonds_in_the_cell": 0, "the_cell's_net_and_summed_absolute_moments_μB": {"before": [6.67, 10.8], "after": [5.73, 9.8], "note": "8.3 of that last sum lies on the held atoms at the slab's back, and not in the modified layer."}}, "levels_eV": {"work_function_before_and_after": {"r²SCAN+rVV10": [4.15, 5.38], "RPBE": [3.91, 5.17], "rev-vdW-DF2": [4.36, 5.5]}, "its_change": {"r²SCAN+rVV10": 1.23, "RPBE": 1.26, "rev-vdW-DF2": 1.14}}, "other_structures": {"others_that_r²SCAN+rVV10_relaxed_to_within_0.01_to_0.2_eV_a_cell": 0}, "structure": {"about": "Relaxed in r²SCAN+rVV10, in Cartesian Å, and without its 32 deepest atoms.", "cell": [[8.893, 0.0, 0.0], [0.0, 8.893, 0.0], [0.0, 0.0, 29.0]], "added": ["H 3.34 7.78 12.38", "H 5.56 5.56 12.38", "H 1.11 5.56 12.38", "H 7.78 7.78 12.38", "H 7.78 3.33 12.38", "H 3.34 3.33 12.38", "H 5.56 1.11 12.38", "H 3.34 1.11 12.38", "H 1.11 7.78 12.38", "H 5.56 7.78 12.38", "H 7.78 1.11 12.38", "H 3.34 5.56 12.38", "H 1.11 3.33 12.38", "H 5.56 3.33 12.38", "H 7.78 5.56 12.38", "H 1.11 1.11 12.38"], "others": ["Mo 0.00 6.67 11.40", "Mo 2.22 0.00 11.40", "Mo 4.45 6.67 11.40", "Mo 6.67 0.00 11.40", "Mo 0.00 2.22 11.40", "Mo 2.22 4.45 11.40", "Mo 4.45 2.22 11.40", "Mo 6.67 4.45 11.40", "Mo 0.00 0.00 9.82", "Mo 2.22 2.22 9.82", "Mo 4.45 0.00 9.82", "Mo 6.67 2.22 9.82", "Mo 0.00 4.45 9.82", "Mo 2.22 6.67 9.82", "Mo 4.45 4.45 9.82", "Mo 6.67 6.67 9.82", "Mo 0.00 2.22 8.27", "Mo 2.22 4.45 8.27", "Mo 4.45 2.22 8.27", "Mo 6.67 4.45 8.27", "Mo 0.00 6.67 8.27", "Mo 2.22 0.00 8.27", "Mo 4.45 6.67 8.27", "Mo 6.67 0.00 8.27"]}, "notes_on_the_results": {"doubts": ["It's magnetic in r²SCAN+rVV10 (9.8 μB over all atoms) but hardly or not at all in RPBE, so that may be r²SCAN's known excess of magnetism.", "Of the starting surface: It's magnetic in r²SCAN+rVV10 (10.8 μB over all atoms) but hardly or not at all in RPBE, so that may be r²SCAN's known excess of magnetism."]}, "run_times": ["r²SCAN+rVV10 relaxation of the starting surface in our DFT code, with other functionals' single points (56 atoms): 2,791 s on 32 vCPUs (AMD EPYC).", "r²SCAN+rVV10 relaxations of a gas in our DFT code, with other functionals' single points, 3 runs (1 to 2 atoms): 29 to 924 s each on 8 vCPUs (AMD EPYC).", "r²SCAN+rVV10 relaxations with the treatment undone, in our DFT code (56 atoms): 2,597 s on 32 vCPUs (AMD EPYC 9755).", "r²SCAN+rVV10 relaxations of the surfaces that products leave behind, in our DFT code, with other functionals' single points, 2 runs (55 to 71 atoms): 1,841 to 2,319 s each on 32 vCPUs (AMD EPYC).", "basin hopping on the learned potentials PET-MAD-XS and PET-MAD-S (1.6), 2 runs (72 atoms): 1,766 to 1,947 s each on 16 vCPUs (AMD EPYC, Intel Xeon).", "r²SCAN+rVV10 relaxations of a coverage's candidates in our DFT code, with other functionals' single points (72 atoms): 17,923 s on 32 vCPUs (AMD EPYC).", "relaxations with a learned potential, and not DFT (72 atoms): 2 s on one shared H100."]}